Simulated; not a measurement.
{"formula": "C5H11N3S", "space_group": "P2_1/c", "property": "refractive index and optical absorption", "method": {"name": "r²SCAN+rVV10 by independent particles, moved to HSE06's gap, without excitons, local fields, phonons or spin–orbit coupling", "program": "dft", "known_error": "In our tests on three crystals of molecules or rare-gas atoms the refractive index was 6 to 9% too high, partly because their relaxed cells are denser than the measured ones."}, "notes": ["Local fields, which are strong in a molecule or a molecular ion, would lower the index most along its bonds, and can halve the birefringence.", "The onsets rest on HSE06's gap, which is too narrow in such crystals, and leave out excitons, which lower a real edge and so take back much of that error, or reverse it. In our two tests, that gap lay 0.3 and 0.4 eV above the measured edge of absorption.", "The remaining notes are on the crystal's structure and ground state.", "In a crystal of molecules, the gap in r²SCAN+rVV10 was typically 35 to 45% narrower than by G₀W₀ in our tests."], "caution": "The crystal's structure or ground state is in some doubt; see the notes after the results.", "values": {"refractive_index_at_long_wavelengths": 1.76, "electronic_permittivity": 3.11, "refractive_index_at_589_nm": 1.81, "refractive_index_at_589_nm_by_polarisation": {"nearly perpendicular to the bc plane": 1.59, "at 3° from c": 1.84, "along b": 1.99}, "birefringence_at_long_wavelengths": 0.338, "birefringence_at_589_nm": 0.397, "abbe_number": 21, "onset_of_direct_absorption_at_1_per_μm_eV": 4.14, "onset_above_band_gap_eV": 0.14, "onset_of_direct_absorption_at_10_per_μm_eV": 4.45, "direct_absorption_at_589_nm_per_μm": 0, "efficiency_of_an_ideal_solar_cell_0.5_μm_thick_by_direct_absorption_percent": 0.0}, "structure": {"cell": {"a": 6.9, "b": 9.598, "c": 11.274, "beta": 106.03}, "sites": [["C", "4e", 0.2276, 0.1852, 0.3341], ["C", "4e", 0.2249, 0.547, 0.3686], ["C", "4e", 0.2469, 0.0968, 0.4452], ["C", "4e", 0.2495, 0.7395, 0.5152], ["C", "4e", 0.27, 0.1655, 0.5674], ["H", "4e", 0.0965, 0.2539, 0.321], ["H", "4e", 0.1449, 0.4884, 0.4231], ["H", "4e", 0.1459, 0.1368, 0.6058], ["H", "4e", 0.1406, 0.537, 0.2716], ["H", "4e", 0.2115, 0.1212, 0.2522], ["H", "4e", 0.2349, 0.7359, 0.8353], ["H", "4e", 0.2701, 0.2214, 0.0587], ["H", "4e", 0.2799, 0.5814, 0.1157], ["H", "4e", 0.3598, 0.2525, 0.3465], ["H", "4e", 0.3763, 0.5036, 0.3824], ["H", "4e", 0.4111, 0.1348, 0.6347], ["N", "4e", 0.2318, 0.6926, 0.4017], ["N", "4e", 0.2406, 0.5359, 0.9286], ["N", "4e", 0.2564, 0.6194, 0.0291], ["S", "4e", 0.2623, 0.6371, 0.6393]], "relaxed_in": "r²SCAN+rVV10", "starting_structure": "a measured one from the Crystallography Open Database"}, "ground_state": {"method": "r²SCAN+rVV10", "program": "dft", "energy_above_hull_meV_per_atom": 174, "magnetic_order": "none"}, "notes_on_the_results": {"notes": ["Every transition is moved up by 0.85 eV, which makes the least direct gap 4.00 eV, as in HSE06. That is also its band gap.", "The transition across r²SCAN+rVV10's least direct gap, at Γ, is forbidden or nearly so: its Kane energy 2|p|²/m is under 0.01 eV. The first transition at that point whose mean Kane energy is 1 eV or more lies 0.62 eV higher.", "Some polarisation reaches 1 per μm at 4.08 eV, and at 4.30 eV all of them do, a spread of 0.23 eV. The first polarisation lies nearly perpendicular to the ab plane and the last perpendicular to the bc plane, 80° apart.", "Up to 11 eV, the mean ε₂, smoothed by 0.1 eV, has peaks of 5.4 at 4.8 eV, 1.4 at 6.8 eV and 2.3 at 8.9 eV.", "The remaining notes are on the crystal's structure and ground state.", "Its volume ends 7% smaller than in the measured structure from which it began. The calculation leaves out thermal and zero-point expansion.", "Another structure of this formula, a measured one (COD 4332493) in space group P2_1/c too, made of separate C₅H₁₁N₃S molecules whose atoms are bonded differently, lies 40 meV per atom below the crystal."]}, "run_times": {"this_property": ["HSE06 single point with band energies (80 atoms, 12 k-points, bands at 6 k-points): 45 s on 32 vCPUs (Intel Xeon).", "r²SCAN+rVV10 single point with independent-particle optics (80 atoms, 24 k-points, 12-point k-mesh for the optics, 286 bands, k·p interpolation between the k-points): 62 s on 16 vCPUs (Intel Xeon).", "r²SCAN+rVV10 single point with independent-particle optics (80 atoms, 24 k-points, 1 k-point for the optics, 109 empty bands): 22 s on 16 vCPUs (AMD EPYC).", "Together these used 46 vCPU-minutes."]}}